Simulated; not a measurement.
{"material": "amorphous La₀.₈Be₀.₂O₁.₀₂N₀.₂₅ on monolayer WS₂", "family": "amorphous insulators on monolayer channels", "design": {"channel": "WS2", "host": "La", "guest": "Be", "share": 0.2, "nitrogen": 0.2}, "what": "one periodic stack of amorphous La₀.₈Be₀.₂O₁.₀₂N₀.₂₅ and monolayer WS₂, with two interfaces", "formula": "Be10La39W12H8N13O53S24", "method": "A stack is periodic, with one perfect trigonal prismatic sheet of 12 formula units between the two faces of a film of the insulator. The film was melted and quenched alone by the learned potential PET-MAD, with every mass set to 25 u, and four hydrogens on each face, which extra anions balance (two H₂O in an oxide). Restraints kept it within 21 Å, the anions apart, and each hydrogen on an anion near its face. That potential, with D3's dispersion, laid the sheet on the film and set the stack's height. Then r²SCAN+rVV10 relaxed its atoms for up to about eight steps at Γ, and r²SCAN at one other k-point lined up the sheet and the film's middle by the potentials at their atoms. The insulator's edges are medians over 6 cells of the glass alone, which PET-MAD quenched and r²SCAN relaxed. They are from PBE0 with 1/ε∞ of exact exchange, in one snapshot of PET-MAD's zero-point and 300 K vibrations. The sheet is cut from the 2H crystal, as r²SCAN+rVV10 relaxes that. Its edges are the free sheet's in HSE06, each moved as spin–orbit coupling moves r²SCAN's. The code is our DFT code, but for the crystal, the spin–orbit shifts and the glass's ε∞, which are VASP's.", "check_against_measurements": {"summary": "This method failed its check, against 20 barriers for holes by photoemission on MoS₂ and WS₂ of one or more layers. A change of insulator was 1.31 eV off (root mean square), where 0.5 was allowed and predicting no change gives 1.28. The values were 1.0 eV off, and the worst, one each of TiO₂ and ZnO, 2.5 eV. Three changes of channel on silica were 0.95 eV off, against 0.57. Six conduction edges by internal photoemission were from 0.4 eV too low to 1.4 eV too high. These figures are from before hydrogen was tethered to the anions in the melt. The channel's gap, which the barrier for electrons subtracts, is unchecked, as are the density, the permittivity and the bonds.", "properties": {}}, "caveats": ["The barriers rest on the dipoles of the film's faces, which the potential and the assumed amount of hydrogen set, and the standard errors leave that out. The potential feels no long-range field, and nothing keeps a film unpolarised. So a stack's barriers are for the film's middle, between faces whose own can differ by 2 eV. An insulator that is grown on a sheet may meet it quite differently, and its screening of the sheet's gap isn't included.", "A stack has a gap if r²SCAN gives it over 0.3 eV at its one k-point. The others are averaged in, and the mean is unsound if they are the majority.", "By our own rule, a cell is partly crystallised if its cations' strongest Bragg peak is over half a perfect crystal's. Glassy ones have 0.15 to 0.4 of it, and some lie between.", "The hybrid's gaps of these glasses can miss those of real films by about 2 eV either way. Silica's is 9.9 eV against a measured 8.9 (Afanas'ev and Stesmans, 2000).", "The quick quench leaves defects in some films, such as molecules of water, or silicon with under four anions."], "this_stack": {"electron_barrier_ev": null, "hole_barrier_ev": null, "r2scan_gap_at_one_k_point_ev": 0.019}, "mean_of_all_stacks": {"electron_barrier_ev": null, "hole_barrier_ev": null, "percent_with_a_gap": 6.25}, "partly_crystallised": false, "strongest_bragg_peak_of_the_cations": 0.238, "closest_pair_across_without_hydrogen": {"atoms": "S–N", "angstrom": 2.92}, "hydrogens_on_no_anion": 0, "oxygens_with_two_or_more_hydrogens": 0, "quench_ps": 15.6, "structure_from_learned_potential": {"lattice_angstrom": [[10.97, 0.0, 0.0], [-5.485, 9.5, 0.0], [0.0, 0.0, 25.585]], "sites_fractional": [["W", 0.1749, 0.6545, 0.0544], ["S", 0.8394, 0.3192, 0.9941], ["S", 0.8412, 0.3221, 0.117], ["W", 0.3423, 0.9879, 0.0546], ["S", 0.0074, 0.6534, 0.9925], ["S", 0.0081, 0.6569, 0.1135], ["W", 0.1729, 0.1561, 0.0553], ["S", 0.8377, 0.8189, 0.9934], ["S", 0.8435, 0.8232, 0.1165], ["W", 0.3403, 0.4878, 0.0579], ["S", 0.0078, 0.1556, 0.9934], ["S", 0.0064, 0.1543, 0.1166], ["W", 0.5069, 0.8204, 0.056], ["S", 0.1754, 0.4864, 0.9944], ["S", 0.1715, 0.4882, 0.117], ["W", 0.5098, 0.3216, 0.0575], ["S", 0.175, 0.9896, 0.9936], ["S", 0.1739, 0.9892, 0.1129], ["W", 0.675, 0.6541, 0.0567], ["S", 0.3441, 0.3223, 0.9983], ["S", 0.3398, 0.3197, 0.1185], ["W", 0.8416, 0.9874, 0.055], ["S", 0.5063, 0.6509, 0.9966], ["S", 0.5083, 0.656, 0.1182], ["W", 0.6743, 0.1544, 0.0565], ["S", 0.342, 0.8213, 0.9936], ["S", 0.3396, 0.8211, 0.1157], ["W", 0.8395, 0.4871, 0.0549], ["S", 0.5103, 0.1563, 0.9955], ["S", 0.5058, 0.1518, 0.1177], ["W", 0.0055, 0.8209, 0.0535], ["S", 0.6722, 0.487, 0.9948], ["S", 0.6765, 0.4888, 0.1182], ["W", 0.007, 0.3207, 0.0554], ["S", 0.6735, 0.9878, 0.995], ["S", 0.6752, 0.987, 0.1169], ["Be", 0.1408, 0.0355, 0.4353], ["La", 0.9959, 0.7763, 0.5769], ["O", 0.8772, 0.6849, 0.3622], ["N", 0.0911, 0.1141, 0.4756], ["O", 0.7005, 0.213, 0.6388], ["O", 0.828, 0.1915, 0.3371], ["O", 0.5667, 0.1247, 0.8132], ["O", 0.5208, 0.7858, 0.8876], ["La", 0.6388, 0.9383, 0.3597], ["La", 0.4283, 0.2567, 0.7956], ["O", 0.9097, 0.2943, 0.8379], ["O", 0.1771, 0.2122, 0.839], ["N", 0.6617, 0.646, 0.6052], ["La", 0.3431, 0.8269, 0.6331], ["O", 0.3951, 0.401, 0.516], ["La", 0.289, 0.2489, 0.3217], ["O", 0.7288, 0.9811, 0.6362], ["O", 0.8793, 0.6373, 0.8477], ["O", 0.2186, 0.3932, 0.3632], ["La", 0.654, 0.6004, 0.3057], ["La", 0.0215, 0.5348, 0.8366], ["O", 0.5064, 0.0176, 0.4128], ["La", 0.2495, 0.4789, 0.5541], ["O", 0.4176, 0.3018, 0.3972], ["O", 0.1355, 0.752, 0.3005], ["La", 0.2934, 0.1828, 0.6675], ["O", 0.2717, 0.3071, 0.7365], ["O", 0.9717, 0.2957, 0.7091], ["N", 0.3552, 0.1827, 0.8897], ["O", 0.5518, 0.2373, 0.5025], ["La", 0.6051, 0.2822, 0.2556], ["O", 0.4853, 0.2585, 0.6065], ["O", 0.02, 0.4072, 0.5949], ["O", 0.1975, 0.2473, 0.5993], ["Be", 0.9497, 0.0277, 0.5095], ["O", 0.2315, 0.0067, 0.7765], ["O", 0.767, 0.0461, 0.7772], ["La", 0.3893, 0.9035, 0.7723], ["La", 0.6945, 0.543, 0.6908], ["N", 0.9857, 0.0222, 0.699], ["La", 0.6089, 0.2736, 0.4142], ["O", 0.4743, 0.7093, 0.4912], ["La", 0.6301, 0.4691, 0.5438], ["O", 0.1467, 0.4413, 0.4707], ["O", 0.1381, 0.8734, 0.2177], ["La", 0.3349, 0.5434, 0.748], ["Be", 0.8536, 0.3494, 0.3237], ["N", 0.7723, 0.8921, 0.2857], ["La", 0.8027, 0.7713, 0.4313], ["La", 0.4178, 0.5034, 0.4334], ["O", 0.4909, 0.4843, 0.8315], ["La", 0.0153, 0.5417, 0.4571], ["O", 0.8343, 0.304, 0.4573], ["O", 0.4178, 0.6626, 0.6086], ["La", 0.6558, 0.8367, 0.5564], ["La", 0.9644, 0.1678, 0.6297], ["O", 0.8822, 0.3662, 0.2582], ["La", 0.1402, 0.9865, 0.865], ["O", 0.2268, 0.7118, 0.4136], ["La", 0.7288, 0.2058, 0.5403], ["La", 0.287, 0.9303, 0.3712], ["Be", 0.0142, 0.5288, 0.5659], ["O", 0.3902, 0.0944, 0.2952], ["O", 0.5013, 0.7577, 0.7915], ["O", 0.6158, 0.0759, 0.2381], ["La", 0.7293, 0.2366, 0.7444], ["La", 0.6974, 0.8676, 0.7182], ["O", 0.6611, 0.5421, 0.4581], ["La", 0.7339, 0.0799, 0.8627], ["O", 0.081, 0.129, 0.2548], ["N", 0.8818, 0.9626, 0.8649], ["La", 0.018, 0.5171, 0.6826], ["La", 0.996, 0.8798, 0.2925], ["Be", 0.8485, 0.6128, 0.7872], ["O", 0.1878, 0.9369, 0.6317], ["Be", 0.6373, 0.0493, 0.6501], ["La", 0.713, 0.7122, 0.8473], ["O", 0.4137, 0.8269, 0.3197], ["N", 0.5214, 0.971, 0.6946], ["N", 0.7197, 0.402, 0.3314], ["O", 0.9287, 0.6635, 0.6545], ["O", 0.2331, 0.9744, 0.4599], ["O", 0.8039, 0.9791, 0.4218], ["O", 0.5234, 0.9647, 0.5597], ["O", 0.476, 0.4003, 0.2692], ["La", 0.0002, 0.6013, 0.2299], ["La", 0.3756, 0.9036, 0.2434], ["O", 0.8731, 0.5108, 0.5442], ["La", 0.3695, 0.8479, 0.4882], ["O", 0.8644, 0.0892, 0.5379], ["N", 0.155, 0.6792, 0.5504], ["La", 0.9885, 0.2196, 0.4209], ["Be", 0.5759, 0.2449, 0.6502], ["Be", 0.4195, 0.695, 0.8429], ["O", 0.5238, 0.6165, 0.695], ["O", 0.8808, 0.8608, 0.5202], ["La", 0.0206, 0.1718, 0.7729], ["O", 0.5899, 0.6901, 0.3781], ["O", 0.2712, 0.5628, 0.8421], ["La", 0.304, 0.1657, 0.5271], ["N", 0.5491, 0.2884, 0.7094], ["O", 0.2446, 0.6328, 0.2342], ["O", 0.9727, 0.4858, 0.3599], ["O", 0.1177, 0.0195, 0.3729], ["O", 0.2167, 0.8039, 0.8568], ["Be", 0.5251, 0.6306, 0.6345], ["La", 0.0395, 0.8539, 0.7174], ["N", 0.879, 0.5017, 0.7577], ["La", 0.8475, 0.1359, 0.2495], ["La", 0.2189, 0.5966, 0.3344], ["O", 0.8423, 0.6628, 0.2489], ["Be", 0.863, 0.5389, 0.3515], ["La", 0.3093, 0.3873, 0.8895], ["N", 0.232, 0.6893, 0.7171], ["N", 0.7964, 0.7174, 0.7603], ["H", 0.2746, 0.5847, 0.2104], ["H", 0.735, 0.8506, 0.2491], ["H", 0.1293, 0.9171, 0.1864], ["H", 0.1271, 0.1461, 0.2213], ["H", 0.4308, 0.169, 0.9074], ["H", 0.4927, 0.7652, 0.9236], ["H", 0.2651, 0.7983, 0.8874], ["H", 0.909, 0.9926, 0.9033]]}, "structure_after_r2scan": {"lattice_angstrom": [[10.97, 0.0, 0.0], [-5.485, 9.5, 0.0], [0.0, 0.0, 25.585]], "sites_fractional": [["W", 0.227, 0.6635, 0.0541], ["S", 0.8931, 0.3276, 0.992], ["S", 0.8939, 0.328, 0.1159], ["W", 0.3967, 0.9975, 0.0531], ["S", 0.0585, 0.6612, 0.9925], ["S", 0.0583, 0.6621, 0.1138], ["W", 0.2238, 0.1633, 0.0534], ["S", 0.8924, 0.8283, 0.9921], ["S", 0.8939, 0.8307, 0.1152], ["W", 0.3939, 0.4952, 0.0554], ["S", 0.0591, 0.1632, 0.991], ["S", 0.0585, 0.1622, 0.1156], ["W", 0.5583, 0.8291, 0.0545], ["S", 0.2267, 0.4968, 0.9935], ["S", 0.226, 0.4955, 0.1152], ["W", 0.562, 0.3294, 0.0538], ["S", 0.2277, 0.998, 0.992], ["S", 0.2304, 0.9996, 0.1133], ["W", 0.7275, 0.6633, 0.0547], ["S", 0.3947, 0.3277, 0.9938], ["S", 0.3932, 0.3274, 0.1158], ["W", 0.8953, 0.9963, 0.0533], ["S", 0.5599, 0.6615, 0.9935], ["S", 0.5603, 0.6632, 0.1162], ["W", 0.7267, 0.1635, 0.0543], ["S", 0.3923, 0.8286, 0.9928], ["S", 0.3925, 0.8297, 0.1154], ["W", 0.8898, 0.4919, 0.0536], ["S", 0.5619, 0.164, 0.9919], ["S", 0.5603, 0.1635, 0.1153], ["W", 0.0596, 0.8309, 0.0536], ["S", 0.7265, 0.497, 0.9924], ["S", 0.7268, 0.4959, 0.116], ["W", 0.0594, 0.3278, 0.054], ["S", 0.7267, 0.9958, 0.9926], ["S", 0.7289, 0.9968, 0.1154], ["Be", 0.1106, 0.023, 0.4371], ["La", 0.9896, 0.7826, 0.5712], ["O", 0.8493, 0.6763, 0.3599], ["N", 0.0656, 0.1056, 0.4778], ["O", 0.7216, 0.2281, 0.6472], ["O", 0.7916, 0.1797, 0.3363], ["O", 0.5684, 0.1284, 0.8189], ["O", 0.5151, 0.7814, 0.8813], ["La", 0.607, 0.9273, 0.3613], ["La", 0.4325, 0.2597, 0.8], ["O", 0.8999, 0.2957, 0.8372], ["O", 0.1582, 0.1994, 0.8486], ["N", 0.6417, 0.6462, 0.6067], ["La", 0.3324, 0.8409, 0.6294], ["O", 0.3754, 0.3946, 0.5167], ["La", 0.2545, 0.2375, 0.3222], ["O", 0.7056, 0.9785, 0.6416], ["O", 0.9084, 0.6712, 0.8433], ["O", 0.1933, 0.3871, 0.3638], ["La", 0.6217, 0.588, 0.3065], ["La", 0.0302, 0.5425, 0.8323], ["O", 0.4765, 0.0111, 0.4127], ["La", 0.2426, 0.4885, 0.5553], ["O", 0.3844, 0.2864, 0.3975], ["O", 0.104, 0.7446, 0.2983], ["La", 0.303, 0.1952, 0.667], ["O", 0.2799, 0.3081, 0.7423], ["O", 0.0202, 0.3342, 0.714], ["N", 0.3518, 0.1731, 0.8962], ["O", 0.5257, 0.2304, 0.5062], ["La", 0.5686, 0.2662, 0.2573], ["O", 0.5184, 0.2894, 0.6161], ["O", 0.0059, 0.4075, 0.5944], ["O", 0.1952, 0.2607, 0.6051], ["Be", 0.9214, 0.0166, 0.5102], ["O", 0.2213, 0.0078, 0.7812], ["O", 0.764, 0.0449, 0.7776], ["La", 0.3835, 0.9094, 0.7727], ["La", 0.6886, 0.5368, 0.686], ["N", 0.9771, 0.0277, 0.6981], ["La", 0.5836, 0.2707, 0.4167], ["O", 0.4423, 0.6936, 0.4992], ["La", 0.613, 0.4715, 0.543], ["O", 0.1218, 0.4347, 0.4716], ["O", 0.0996, 0.8609, 0.2132], ["La", 0.3133, 0.5417, 0.7377], ["Be", 0.8196, 0.3377, 0.3225], ["N", 0.7433, 0.8838, 0.2874], ["La", 0.7755, 0.7636, 0.4297], ["La", 0.3865, 0.4909, 0.4335], ["O", 0.5075, 0.4856, 0.8441], ["La", 0.9922, 0.5356, 0.4568], ["O", 0.8084, 0.2956, 0.4593], ["O", 0.3905, 0.6551, 0.6224], ["La", 0.6387, 0.8365, 0.559], ["La", 0.9556, 0.1749, 0.6307], ["O", 0.8459, 0.3511, 0.2565], ["La", 0.1294, 0.9696, 0.8669], ["O", 0.2041, 0.7045, 0.4131], ["La", 0.7112, 0.2093, 0.543], ["La", 0.2576, 0.9227, 0.3716], ["Be", 0.0003, 0.5286, 0.5654], ["O", 0.3521, 0.0798, 0.2935], ["O", 0.4888, 0.7522, 0.7846], ["O", 0.5773, 0.0587, 0.2325], ["La", 0.7438, 0.2517, 0.752], ["La", 0.6989, 0.8611, 0.7189], ["O", 0.6399, 0.5282, 0.4546], ["La", 0.7266, 0.076, 0.8631], ["O", 0.0476, 0.1207, 0.2539], ["N", 0.8772, 0.9512, 0.8733], ["La", 0.0165, 0.5284, 0.679], ["La", 0.9662, 0.8723, 0.2917], ["Be", 0.8582, 0.6265, 0.7845], ["O", 0.1895, 0.9624, 0.6185], ["Be", 0.6344, 0.0643, 0.6554], ["La", 0.716, 0.7163, 0.8461], ["O", 0.382, 0.8177, 0.3185], ["N", 0.4967, 0.0122, 0.6912], ["N", 0.6888, 0.3929, 0.3305], ["O", 0.9285, 0.6781, 0.6519], ["O", 0.199, 0.9584, 0.4622], ["O", 0.7707, 0.9704, 0.4255], ["O", 0.5072, 0.9649, 0.5595], ["O", 0.4426, 0.3877, 0.2686], ["La", 0.9622, 0.5876, 0.2316], ["La", 0.3373, 0.8884, 0.2425], ["O", 0.8591, 0.5098, 0.5437], ["La", 0.3509, 0.8453, 0.4876], ["O", 0.8435, 0.0822, 0.5413], ["N", 0.1427, 0.6794, 0.5517], ["La", 0.9605, 0.2107, 0.4237], ["Be", 0.5836, 0.2392, 0.6595], ["Be", 0.4144, 0.6859, 0.8363], ["O", 0.5187, 0.602, 0.6989], ["O", 0.8507, 0.8485, 0.5186], ["La", 0.0285, 0.1751, 0.7732], ["O", 0.5571, 0.6813, 0.3794], ["O", 0.2683, 0.5507, 0.8365], ["La", 0.2763, 0.1578, 0.5278], ["N", 0.555, 0.2874, 0.7185], ["O", 0.2071, 0.6151, 0.2323], ["O", 0.9421, 0.4756, 0.3578], ["O", 0.0836, 0.0069, 0.3747], ["O", 0.2248, 0.8023, 0.8596], ["Be", 0.5088, 0.6262, 0.6394], ["La", 0.0374, 0.8615, 0.715], ["N", 0.8835, 0.5093, 0.7574], ["La", 0.8106, 0.1206, 0.2499], ["La", 0.1894, 0.587, 0.334], ["O", 0.8073, 0.6549, 0.2469], ["Be", 0.8328, 0.5294, 0.3509], ["La", 0.3064, 0.3841, 0.8906], ["N", 0.2228, 0.7118, 0.7174], ["N", 0.7975, 0.7205, 0.7568], ["H", 0.2362, 0.5622, 0.2107], ["H", 0.7028, 0.8402, 0.2512], ["H", 0.0806, 0.9024, 0.1836], ["H", 0.1005, 0.1433, 0.2217], ["H", 0.4366, 0.1641, 0.9076], ["H", 0.4902, 0.7586, 0.9174], ["H", 0.2888, 0.8065, 0.8864], ["H", 0.9391, 0.0415, 0.8946]]}, "definitions": "The barrier for holes is the channel's valence edge less the insulator's, and that for electrons is the insulator's conduction edge less the channel's. By our own rule, the glass's valence edge passes over one filled level for every 20 anions, which in oxides usually puts it 0.2 to 0.7 eV under the highest, and with nitrogen can put it further. Its conduction edge passes over up to as many empty levels that are spread over fewer than ten atoms.", "notes_on_the_results": {"why_null": "Most of this design's stacks have no gap, so charge can cross their interfaces and pin the line-up. The mean barriers are left null, as are those of each stack with no gap."}, "run_times": ["r²SCAN and HSE06 on the channel in our DFT code, 2 runs (3 to 12 atoms): 22 to 28 s each on 16 vCPUs (AMD EPYC, Intel Xeon).", "melt, quench and vibrations of the glass with PET-MAD, 6 runs (100 atoms): 1,671 to 2,107 s each on 4 vCPUs (AMD EPYC).", "r²SCAN relaxation of the glass in our DFT code, 6 runs (100 atoms): 109 to 633 s each on 16 vCPUs (AMD EPYC).", "levels of the glass in our DFT code, once with HSE06 and twice with dielectric-dependent PBE0, 6 runs (100 atoms): 277 to 577 s each on 16 vCPUs (AMD EPYC).", "melt and quench of the film with PET-MAD, 16 runs (123 atoms): 926 to 7,064 s each on 4 vCPUs (AMD EPYC, Intel Xeon).", "relaxation of the sheet on the film with PET-MAD and D3, 16 runs (159 atoms): 321 to 2,666 s each on 4 vCPUs (AMD EPYC, Intel Xeon).", "r²SCAN+rVV10 relaxation of the stack in our DFT code, 16 runs (159 atoms): 98 to 328 s each on 16 vCPUs (AMD EPYC, Intel Xeon)."]}